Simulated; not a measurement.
{"material": "amorphous P₀.₈B₀.₂O₁.₆₇N₀.₄₂ on 4H-SiC", "family": "amorphous insulators on GaN and silicon carbide", "design": {"channel": "4H-SiC", "host": "P", "guest": "B", "share": 0.2, "nitrogen": 0.2}, "what": "one periodic stack of amorphous P₀.₈B₀.₂O₁.₆₇N₀.₄₂ and 4H-SiC(0001), with two interfaces", "formula": "B7C120H24N17O67P28Si120", "method": "Quenched from the melt with the learned potential PET-MAD, and partly relaxed in r²SCAN with the channel's inner planes held. The barriers use this stack's line-up, HSE06 edges for the channel, and dielectric-dependent PBE0 edges for the vibrating glass. The channel is two mirrored halves, whose backs are capped with hydrogen and face each other across a gap.", "check_against_measurements": {"summary": "Barriers for holes were compared with 18 photoemission values from three groups, mostly of simple oxides on GaN. A change of insulator within one group's values was 0.63 eV off, against 1.03 eV for predicting no change, but among the metal oxides alone it was hardly better than predicting no change. Barriers for electrons failed the same check (1.6 eV off, no better than no change), and oxynitrides, the interface's own dipole and the other properties are unchecked.", "properties": {"barrier for holes": {"bar": "missed, with an error in a change of 0.63 eV, where 0.5 was allowed and predicting no change gives 1.03", "least_change_taken_as_resolved": "0.65 eV"}}, "failed": {"barrier for electrons": "an error in a change of 1.63 eV, against a bar of 0.50 and 1.60 for predicting no change"}}, "known_limit": "Against 12 measured cases on GaN and SiC, ten of this method's conduction edges were within about 0.8 eV, as often high as low. MgO's was about 3 eV too low, and that of an oxide of Al and Ti 1.5 eV too high. So a change in the barrier for electrons between insulators was no better than predicting none.", "caveats": ["By our own rule, a cell is partly crystallised if its cations' strongest Bragg peak is over half a perfect crystal's. Glassy ones have 0.15 to 0.4 of it, and some lie between.", "The hybrid's gaps of these glasses can miss those of real films by about 2 eV either way. Silica's is 9.9 eV against a measured 8.9 (Afanas'ev and Stesmans, 2000), and MgO's barriers on GaN are 2.3 eV for holes and 0.1 for electrons, against a measured 1.2 and 2.8 (Supardan and colleagues, 2019)."], "quench_ps": 13.8, "partly_crystallised": false, "strongest_bragg_peak_of_the_cations": 0.254, "barriers_ev": {"electrons": 3.854, "holes": 1.488}, "r2scan_gap_at_one_k_point_ev": 0.002, "largest_force_left_ev_angstrom": 0.093, "structure_from_learned_potential": {"lattice_angstrom": [[9.228, 5.328, 0.0], [-9.228, 5.328, 0.0], [0.0, 0.0, 48.138]], "sites_fractional": [["Si", 0.9975, 0.4968, 0.5693], ["Si", 0.162, 0.8335, 0.5719], ["Si", 0.0051, 0.0076, 0.5701], ["Si", 0.1704, 0.3358, 0.5668], ["Si", 0.3392, 0.6751, 0.5697], ["Si", 0.331, 0.1714, 0.5695], ["Si", 0.5038, 0.5133, 0.57], ["Si", 0.6664, 0.8308, 0.5676], ["Si", 0.5043, 0.0009, 0.5679], ["Si", 0.6639, 0.3347, 0.5692], ["Si", 0.8301, 0.6651, 0.5718], ["Si", 0.8362, 0.1726, 0.5696], ["C", 0.1657, 0.6684, 0.5584], ["C", 0.3331, 0.0017, 0.5584], ["C", 0.1678, 0.1683, 0.5545], ["C", 0.3347, 0.5062, 0.5563], ["C", 0.5025, 0.8366, 0.5544], ["C", 0.4986, 0.339, 0.5576], ["C", 0.6694, 0.668, 0.5549], ["C", 0.8352, 0.004, 0.5579], ["C", 0.6685, 0.1697, 0.5563], ["C", 0.833, 0.4996, 0.5567], ["C", 0.9991, 0.8361, 0.5581], ["C", 0.0017, 0.3347, 0.5556], ["Si", 0.1663, 0.6672, 0.5177], ["Si", 0.3325, 0.9999, 0.5176], ["Si", 0.1668, 0.1664, 0.5162], ["Si", 0.3341, 0.5017, 0.5169], ["Si", 0.5003, 0.8335, 0.5162], ["Si", 0.4997, 0.3349, 0.5174], ["Si", 0.6672, 0.6664, 0.5166], ["Si", 0.834, 0.0009, 0.5174], ["Si", 0.6673, 0.1672, 0.5168], ["Si", 0.833, 0.5, 0.5173], ["Si", 0.9996, 0.8337, 0.5179], ["Si", 0.9999, 0.3334, 0.5165], ["C", 0.1667, 0.5, 0.504], ["C", 0.3333, 0.8333, 0.504], ["C", 0.1667, 1.0, 0.504], ["C", 0.3333, 0.3333, 0.504], ["C", 0.5, 0.6667, 0.504], ["C", 0.5, 0.1667, 0.504], ["C", 0.6667, 0.5, 0.504], ["C", 0.8333, 0.8333, 0.504], ["C", 0.6667, 1.0, 0.504], ["C", 0.8333, 0.3333, 0.504], ["C", 0.0, 0.6667, 0.504], ["C", 0.0, 0.1667, 0.504], ["Si", 0.1667, 0.5, 0.4647], ["Si", 0.3333, 0.8333, 0.4647], ["Si", 0.1667, 1.0, 0.4647], ["Si", 0.3333, 0.3333, 0.4647], ["Si", 0.5, 0.6667, 0.4647], ["Si", 0.5, 0.1667, 0.4647], ["Si", 0.6667, 0.5, 0.4647], ["Si", 0.8333, 0.8333, 0.4647], ["Si", 0.6667, 1.0, 0.4647], ["Si", 0.8333, 0.3333, 0.4647], ["Si", 0.0, 0.6667, 0.4647], ["Si", 0.0, 0.1667, 0.4647], ["C", 0.1667, 0.6667, 0.4516], ["C", 0.3333, 0.0, 0.4516], ["C", 0.1667, 0.1667, 0.4516], ["C", 0.3333, 0.5, 0.4516], ["C", 0.5, 0.8333, 0.4516], ["C", 0.5, 0.3333, 0.4516], ["C", 0.6667, 0.6667, 0.4516], ["C", 0.8333, 0.0, 0.4516], ["C", 0.6667, 0.1667, 0.4516], ["C", 0.8333, 0.5, 0.4516], ["C", 0.0, 0.8333, 0.4516], ["C", 0.0, 0.3333, 0.4516], ["Si", 0.1667, 0.6667, 0.4124], ["Si", 0.3333, 0.0, 0.4124], ["Si", 0.1667, 0.1667, 0.4124], ["Si", 0.3333, 0.5, 0.4124], ["Si", 0.5, 0.8333, 0.4124], ["Si", 0.5, 0.3333, 0.4124], ["Si", 0.6667, 0.6667, 0.4124], ["Si", 0.8333, 0.0, 0.4124], ["Si", 0.6667, 0.1667, 0.4124], ["Si", 0.8333, 0.5, 0.4124], ["Si", 0.0, 0.8333, 0.4124], ["Si", 0.0, 0.3333, 0.4124], ["C", 1.0, 0.5, 0.3994], ["C", 0.1667, 0.8333, 0.3994], ["C", 0.0, 0.0, 0.3994], ["C", 0.1667, 0.3333, 0.3994], ["C", 0.3333, 0.6667, 0.3994], ["C", 0.3333, 0.1667, 0.3994], ["C", 0.5, 0.5, 0.3994], ["C", 0.6667, 0.8333, 0.3994], ["C", 0.5, 1.0, 0.3994], ["C", 0.6667, 0.3333, 0.3994], ["C", 0.8333, 0.6667, 0.3994], ["C", 0.8333, 0.1667, 0.3994], ["Si", 1.0, 0.5, 0.3601], ["Si", 0.1667, 0.8333, 0.3601], ["Si", 0.0, 0.0, 0.3601], ["Si", 0.1667, 0.3333, 0.3601], ["Si", 0.3333, 0.6667, 0.3601], ["Si", 0.3333, 0.1667, 0.3601], ["Si", 0.5, 0.5, 0.3601], ["Si", 0.6667, 0.8333, 0.3601], ["Si", 0.5, 1.0, 0.3601], ["Si", 0.6667, 0.3333, 0.3601], ["Si", 0.8333, 0.6667, 0.3601], ["Si", 0.8333, 0.1667, 0.3601], ["C", 0.1667, 0.6667, 0.347], ["C", 0.3333, 0.0, 0.347], ["C", 0.1667, 0.1667, 0.347], ["C", 0.3333, 0.5, 0.347], ["C", 0.5, 0.8333, 0.347], ["C", 0.5, 0.3333, 0.347], ["C", 0.6667, 0.6667, 0.347], ["C", 0.8333, 0.0, 0.347], ["C", 0.6667, 0.1667, 0.347], ["C", 0.8333, 0.5, 0.347], ["C", 0.0, 0.8333, 0.347], ["C", 0.0, 0.3333, 0.347], ["H", 0.1667, 0.6667, 0.3247], ["H", 0.3333, 0.0, 0.3247], ["H", 0.1667, 0.1667, 0.3247], ["H", 0.3333, 0.5, 0.3247], ["H", 0.5, 0.8333, 0.3247], ["H", 0.5, 0.3333, 0.3247], ["H", 0.6667, 0.6667, 0.3247], ["H", 0.8333, 0.0, 0.3247], ["H", 0.6667, 0.1667, 0.3247], ["H", 0.8333, 0.5, 0.3247], ["H", 0.0, 0.8333, 0.3247], ["H", 0.0, 0.3333, 0.3247], ["Si", 0.0069, 0.5003, 0.9991], ["Si", 0.1628, 0.8339, 0.9995], ["Si", 0.0023, 0.9992, 0.0002], ["Si", 0.1678, 0.334, 0.0008], ["Si", 0.3339, 0.6671, 0.0006], ["Si", 0.3336, 0.1722, 0.9991], ["Si", 0.5002, 0.5, 0.0003], ["Si", 0.6608, 0.8283, 0.0004], ["Si", 0.5054, 0.0054, 0.9983], ["Si", 0.6706, 0.3308, 1.0], ["Si", 0.8384, 0.6705, 0.0011], ["Si", 0.8328, 0.1677, 0.0012], ["C", 0.1692, 0.6703, 0.0128], ["C", 0.3336, 0.002, 0.0109], ["C", 0.1663, 0.1678, 0.0137], ["C", 0.3349, 0.501, 0.0143], ["C", 0.4989, 0.8349, 0.013], ["C", 0.5049, 0.3358, 0.0127], ["C", 0.6677, 0.6657, 0.013], ["C", 0.8307, 0.9974, 0.012], ["C", 0.6679, 0.1675, 0.0148], ["C", 0.8372, 0.5007, 0.0118], ["C", 0.0012, 0.8336, 0.0151], ["C", 0.001, 0.3322, 0.0136], ["Si", 0.1672, 0.6676, 0.0521], ["Si", 0.3332, 0.0003, 0.0512], ["Si", 0.1666, 0.1669, 0.0523], ["Si", 0.3336, 0.5, 0.0527], ["Si", 0.4996, 0.8339, 0.0521], ["Si", 0.5009, 0.3338, 0.052], ["Si", 0.6666, 0.6663, 0.0524], ["Si", 0.8326, 0.9994, 0.0519], ["Si", 0.6665, 0.1667, 0.0528], ["Si", 0.8342, 0.4999, 0.0517], ["Si", 0.0007, 0.8335, 0.053], ["Si", 0.0003, 0.3332, 0.0524], ["C", 0.1667, 0.5, 0.0653], ["C", 0.3333, 0.8333, 0.0653], ["C", 0.1667, 1.0, 0.0653], ["C", 0.3333, 0.3333, 0.0653], ["C", 0.5, 0.6667, 0.0653], ["C", 0.5, 0.1667, 0.0653], ["C", 0.6667, 0.5, 0.0653], ["C", 0.8333, 0.8333, 0.0653], ["C", 0.6667, 1.0, 0.0653], ["C", 0.8333, 0.3333, 0.0653], ["C", 0.0, 0.6667, 0.0653], ["C", 0.0, 0.1667, 0.0653], ["Si", 0.1667, 0.5, 0.1046], ["Si", 0.3333, 0.8333, 0.1046], ["Si", 0.1667, 1.0, 0.1046], ["Si", 0.3333, 0.3333, 0.1046], ["Si", 0.5, 0.6667, 0.1046], ["Si", 0.5, 0.1667, 0.1046], ["Si", 0.6667, 0.5, 0.1046], ["Si", 0.8333, 0.8333, 0.1046], ["Si", 0.6667, 1.0, 0.1046], ["Si", 0.8333, 0.3333, 0.1046], ["Si", 0.0, 0.6667, 0.1046], ["Si", 0.0, 0.1667, 0.1046], ["C", 0.1667, 0.6667, 0.1177], ["C", 0.3333, 0.0, 0.1177], ["C", 0.1667, 0.1667, 0.1177], ["C", 0.3333, 0.5, 0.1177], ["C", 0.5, 0.8333, 0.1177], ["C", 0.5, 0.3333, 0.1177], ["C", 0.6667, 0.6667, 0.1177], ["C", 0.8333, 0.0, 0.1177], ["C", 0.6667, 0.1667, 0.1177], ["C", 0.8333, 0.5, 0.1177], ["C", 0.0, 0.8333, 0.1177], ["C", 0.0, 0.3333, 0.1177], ["Si", 0.1667, 0.6667, 0.1569], ["Si", 0.3333, 0.0, 0.1569], ["Si", 0.1667, 0.1667, 0.1569], ["Si", 0.3333, 0.5, 0.1569], ["Si", 0.5, 0.8333, 0.1569], ["Si", 0.5, 0.3333, 0.1569], ["Si", 0.6667, 0.6667, 0.1569], ["Si", 0.8333, 0.0, 0.1569], ["Si", 0.6667, 0.1667, 0.1569], ["Si", 0.8333, 0.5, 0.1569], ["Si", 0.0, 0.8333, 0.1569], ["Si", 0.0, 0.3333, 0.1569], ["C", 1.0, 0.5, 0.1699], ["C", 0.1667, 0.8333, 0.1699], ["C", 0.0, 0.0, 0.1699], ["C", 0.1667, 0.3333, 0.1699], ["C", 0.3333, 0.6667, 0.1699], ["C", 0.3333, 0.1667, 0.1699], ["C", 0.5, 0.5, 0.1699], ["C", 0.6667, 0.8333, 0.1699], ["C", 0.5, 1.0, 0.1699], ["C", 0.6667, 0.3333, 0.1699], ["C", 0.8333, 0.6667, 0.1699], ["C", 0.8333, 0.1667, 0.1699], ["Si", 1.0, 0.5, 0.2092], ["Si", 0.1667, 0.8333, 0.2092], ["Si", 0.0, 0.0, 0.2092], ["Si", 0.1667, 0.3333, 0.2092], ["Si", 0.3333, 0.6667, 0.2092], ["Si", 0.3333, 0.1667, 0.2092], ["Si", 0.5, 0.5, 0.2092], ["Si", 0.6667, 0.8333, 0.2092], ["Si", 0.5, 1.0, 0.2092], ["Si", 0.6667, 0.3333, 0.2092], ["Si", 0.8333, 0.6667, 0.2092], ["Si", 0.8333, 0.1667, 0.2092], ["C", 0.1667, 0.6667, 0.2223], ["C", 0.3333, 0.0, 0.2223], ["C", 0.1667, 0.1667, 0.2223], ["C", 0.3333, 0.5, 0.2223], ["C", 0.5, 0.8333, 0.2223], ["C", 0.5, 0.3333, 0.2223], ["C", 0.6667, 0.6667, 0.2223], ["C", 0.8333, 0.0, 0.2223], ["C", 0.6667, 0.1667, 0.2223], ["C", 0.8333, 0.5, 0.2223], ["C", 0.0, 0.8333, 0.2223], ["C", 0.0, 0.3333, 0.2223], ["H", 0.1667, 0.6667, 0.2445], ["H", 0.3333, 0.0, 0.2445], ["H", 0.1667, 0.1667, 0.2445], ["H", 0.3333, 0.5, 0.2445], ["H", 0.5, 0.8333, 0.2445], ["H", 0.5, 0.3333, 0.2445], ["H", 0.6667, 0.6667, 0.2445], ["H", 0.8333, 0.0, 0.2445], ["H", 0.6667, 0.1667, 0.2445], ["H", 0.8333, 0.5, 0.2445], ["H", 0.0, 0.8333, 0.2445], ["H", 0.0, 0.3333, 0.2445], ["N", 0.3752, 0.7059, 0.6043], ["P", 0.0899, 0.9033, 0.6877], ["O", 0.1642, 0.5454, 0.7558], ["O", 0.2133, 0.3605, 0.882], ["O", 0.051, 0.7803, 0.7057], ["O", 0.4999, 0.6795, 0.9206], ["O", 0.1797, 0.9289, 0.7766], ["O", 0.6731, 0.6983, 0.6418], ["N", 0.4035, 0.726, 0.6899], ["O", 0.8099, 0.9285, 0.9243], ["O", 0.1371, 0.9003, 0.6551], ["N", 0.3364, 0.649, 0.9639], ["O", 0.4744, 0.4988, 0.8881], ["P", 0.3305, 0.3377, 0.953], ["O", 0.3427, 0.4784, 0.733], ["P", 0.4959, 0.5155, 0.7231], ["O", 0.5217, 0.3885, 0.7261], ["O", 0.5187, 0.9946, 0.6022], ["P", 0.3802, 0.5875, 0.6767], ["O", 0.4185, 0.5797, 0.6453], ["N", 0.0068, 0.9826, 0.9661], ["P", 0.1708, 0.5009, 0.9515], ["O", 0.4326, 0.6826, 0.7666], ["O", 0.6405, 0.3072, 0.6026], ["P", 0.9196, 0.3353, 0.6237], ["P", 0.282, 0.2765, 0.7803], ["P", 0.6405, 0.3148, 0.6352], ["O", 0.96, 0.271, 0.9026], ["O", 0.8009, 0.3387, 0.6416], ["N", 0.4808, 0.5042, 0.9631], ["O", 0.9709, 0.9443, 0.6828], ["P", 0.7972, 0.2364, 0.8935], ["B", 0.5773, 0.6414, 0.8966], ["O", 0.5482, 0.8388, 0.6399], ["B", 0.4516, 0.8671, 0.6992], ["O", 0.8229, 0.987, 0.7161], ["O", 0.7127, 0.6664, 0.9084], ["P", 0.1243, 0.298, 0.668], ["O", 0.4429, 0.1355, 0.7254], ["P", 0.174, 0.1893, 0.6168], ["N", 0.3392, 0.2101, 0.9654], ["P", 0.1079, 0.4115, 0.8938], ["O", 0.8203, 0.1755, 0.9672], ["P", 0.7519, 0.8088, 0.8567], ["O", 0.6058, 0.7392, 0.8723], ["O", 0.0272, 0.3392, 0.6437], ["O", 0.1282, 0.8232, 0.9652], ["P", 0.2761, 0.9269, 0.8034], ["N", 0.2803, 0.4172, 0.7836], ["P", 0.8938, 0.0408, 0.6863], ["O", 0.6303, 0.3003, 0.8172], ["P", 0.2925, 0.5346, 0.7606], ["O", 0.6597, 0.8127, 0.6008], ["O", 0.8587, 0.6953, 0.9672], ["P", 0.775, 0.6318, 0.6363], ["O", 0.9746, 0.8173, 0.9229], ["O", 0.551, 0.2699, 0.7659], ["O", 0.2705, 0.7951, 0.8122], ["O", 0.6066, 0.6422, 0.7407], ["B", 0.3422, 0.4034, 0.8962], ["O", 0.6453, 0.7197, 0.7891], ["O", 0.1255, 0.1364, 0.7894], ["O", 0.1512, 0.8331, 0.6061], ["P", 0.4432, 0.8558, 0.621], ["P", 0.5439, 0.6885, 0.6232], ["N", 0.8871, 0.8725, 0.8759], ["B", 0.3526, 0.0406, 0.7063], ["O", 0.3665, 0.93, 0.6961], ["O", 0.6186, 0.7839, 0.9669], ["O", 0.8489, 0.1978, 0.6044], ["O", 0.9861, 0.4668, 0.6035], ["O", 0.0766, 0.4856, 0.8703], ["P", 0.5169, 0.237, 0.7967], ["N", 0.1898, 0.3567, 0.9644], ["O", 0.5818, 0.9474, 0.7127], ["P", 0.9428, 0.5477, 0.8687], ["O", 0.3232, 0.3295, 0.9213], ["P", 0.0867, 0.977, 0.7952], ["O", 0.3063, 0.1794, 0.6039], ["O", 0.753, 0.6955, 0.8339], ["N", 0.5374, 0.0275, 0.9641], ["O", 0.8132, 0.3859, 0.8891], ["O", 0.5294, 0.1898, 0.6497], ["B", 0.685, 0.9353, 0.7265], ["O", 0.0367, 0.0476, 0.6043], ["O", 0.3437, 0.8876, 0.6393], ["N", 0.1871, 0.5093, 0.9195], ["B", 0.4552, 0.2495, 0.7413], ["O", 0.1735, 0.3198, 0.6008], ["P", 0.6775, 0.1654, 0.9542], ["O", 0.878, 0.6736, 0.6591], ["O", 0.8953, 0.5241, 0.8398], ["O", 0.3123, 0.2222, 0.7531], ["N", 0.0395, 0.5005, 0.9653], ["O", 0.5062, 0.5448, 0.6033], ["P", 0.1682, 0.7965, 0.6377], ["O", 0.1133, 0.6468, 0.6452], ["O", 0.7066, 0.186, 0.923], ["N", 0.1819, 0.2143, 0.6481], ["P", 0.7707, 0.7992, 0.8081], ["O", 0.752, 0.9048, 0.8308], ["N", 0.2316, 0.4467, 0.6807], ["P", 0.8413, 0.8322, 0.9078], ["O", 0.6636, 0.882, 0.753], ["O", 0.7936, 0.013, 0.6633], ["B", 0.584, 0.7374, 0.7608], ["O", 0.5029, 0.55, 0.6919], ["O", 0.6506, 0.4592, 0.6428], ["P", 0.4879, 0.6588, 0.9515], ["O", 0.1785, 0.9788, 0.822], ["N", 0.0187, 0.203, 0.6914], ["O", 0.4307, 0.059, 0.7997], ["N", 0.9236, 0.8771, 0.795], ["O", 0.385, 0.2671, 0.8033], ["N", 0.8216, 0.6451, 0.6053], ["P", 0.9945, 0.8413, 0.955], ["O", 0.7297, 0.1168, 0.8741], ["O", 0.2292, 0.047, 0.6979], ["O", 0.6838, 0.3108, 0.9659]]}, "structure_after_r2scan": {"lattice_angstrom": [[9.228, 5.328, 0.0], [-9.228, 5.328, 0.0], [0.0, 0.0, 48.138]], "sites_fractional": [["Si", 0.9963, 0.4944, 0.5689], ["Si", 0.1616, 0.8308, 0.5717], ["Si", 0.0035, 0.0041, 0.5694], ["Si", 0.1693, 0.3333, 0.5666], ["Si", 0.3345, 0.6722, 0.5692], ["Si", 0.3305, 0.1687, 0.5692], ["Si", 0.503, 0.5118, 0.5698], ["Si", 0.665, 0.8281, 0.5677], ["Si", 0.5035, 0.9975, 0.5683], ["Si", 0.6629, 0.3321, 0.5688], ["Si", 0.8297, 0.662, 0.5713], ["Si", 0.8349, 0.1698, 0.5692], ["C", 0.1623, 0.6655, 0.5576], ["C", 0.333, 0.9996, 0.5584], ["C", 0.1671, 0.1662, 0.5543], ["C", 0.3334, 0.5036, 0.5563], ["C", 0.5014, 0.8338, 0.5545], ["C", 0.498, 0.3374, 0.5576], ["C", 0.6691, 0.6665, 0.5548], ["C", 0.8338, 0.0014, 0.5578], ["C", 0.6672, 0.167, 0.5563], ["C", 0.8318, 0.4967, 0.5565], ["C", 0.9987, 0.8338, 0.5579], ["C", 0.001, 0.3323, 0.5555], ["Si", 0.1654, 0.6665, 0.5176], ["Si", 0.3326, 0.9995, 0.5177], ["Si", 0.1668, 0.1661, 0.5162], ["Si", 0.3339, 0.5012, 0.517], ["Si", 0.5002, 0.8331, 0.5164], ["Si", 0.4996, 0.3347, 0.5175], ["Si", 0.6671, 0.6661, 0.5167], ["Si", 0.8334, 0.0002, 0.5174], ["Si", 0.6671, 0.1665, 0.5169], ["Si", 0.8329, 0.4995, 0.5173], ["Si", 0.9996, 0.8332, 0.5179], ["Si", 0.9999, 0.3331, 0.5165], ["C", 0.1667, 0.5, 0.504], ["C", 0.3333, 0.8333, 0.504], ["C", 0.1667, 1.0, 0.504], ["C", 0.3333, 0.3333, 0.504], ["C", 0.5, 0.6667, 0.504], ["C", 0.5, 0.1667, 0.504], ["C", 0.6667, 0.5, 0.504], ["C", 0.8333, 0.8333, 0.504], ["C", 0.6667, 1.0, 0.504], ["C", 0.8333, 0.3333, 0.504], ["C", 0.0, 0.6667, 0.504], ["C", 0.0, 0.1667, 0.504], ["Si", 0.1667, 0.5, 0.4647], ["Si", 0.3333, 0.8333, 0.4647], ["Si", 0.1667, 1.0, 0.4647], ["Si", 0.3333, 0.3333, 0.4647], ["Si", 0.5, 0.6667, 0.4647], ["Si", 0.5, 0.1667, 0.4647], ["Si", 0.6667, 0.5, 0.4647], ["Si", 0.8333, 0.8333, 0.4647], ["Si", 0.6667, 1.0, 0.4647], ["Si", 0.8333, 0.3333, 0.4647], ["Si", 0.0, 0.6667, 0.4647], ["Si", 0.0, 0.1667, 0.4647], ["C", 0.1667, 0.6667, 0.4516], ["C", 0.3333, 0.0, 0.4516], ["C", 0.1667, 0.1667, 0.4516], ["C", 0.3333, 0.5, 0.4516], ["C", 0.5, 0.8333, 0.4516], ["C", 0.5, 0.3333, 0.4516], ["C", 0.6667, 0.6667, 0.4516], ["C", 0.8333, 0.0, 0.4516], ["C", 0.6667, 0.1667, 0.4516], ["C", 0.8333, 0.5, 0.4516], ["C", 0.0, 0.8333, 0.4516], ["C", 0.0, 0.3333, 0.4516], ["Si", 0.1667, 0.6667, 0.4124], ["Si", 0.3333, 0.0, 0.4124], ["Si", 0.1667, 0.1667, 0.4124], ["Si", 0.3333, 0.5, 0.4124], ["Si", 0.5, 0.8333, 0.4124], ["Si", 0.5, 0.3333, 0.4124], ["Si", 0.6667, 0.6667, 0.4124], ["Si", 0.8333, 0.0, 0.4124], ["Si", 0.6667, 0.1667, 0.4124], ["Si", 0.8333, 0.5, 0.4124], ["Si", 0.0, 0.8333, 0.4124], ["Si", 0.0, 0.3333, 0.4124], ["C", 1.0, 0.5, 0.3994], ["C", 0.1667, 0.8333, 0.3994], ["C", 0.0, 0.0, 0.3994], ["C", 0.1667, 0.3333, 0.3994], ["C", 0.3333, 0.6667, 0.3994], ["C", 0.3333, 0.1667, 0.3994], ["C", 0.5, 0.5, 0.3994], ["C", 0.6667, 0.8333, 0.3994], ["C", 0.5, 1.0, 0.3994], ["C", 0.6667, 0.3333, 0.3994], ["C", 0.8333, 0.6667, 0.3994], ["C", 0.8333, 0.1667, 0.3994], ["Si", 1.0, 0.5, 0.3601], ["Si", 0.1667, 0.8333, 0.3601], ["Si", 0.0, 0.0, 0.3601], ["Si", 0.1667, 0.3333, 0.3601], ["Si", 0.3333, 0.6667, 0.3601], ["Si", 0.3333, 0.1667, 0.3601], ["Si", 0.5, 0.5, 0.3601], ["Si", 0.6667, 0.8333, 0.3601], ["Si", 0.5, 1.0, 0.3601], ["Si", 0.6667, 0.3333, 0.3601], ["Si", 0.8333, 0.6667, 0.3601], ["Si", 0.8333, 0.1667, 0.3601], ["C", 0.1667, 0.6667, 0.347], ["C", 0.3333, 0.0, 0.347], ["C", 0.1667, 0.1667, 0.347], ["C", 0.3333, 0.5, 0.347], ["C", 0.5, 0.8333, 0.347], ["C", 0.5, 0.3333, 0.347], ["C", 0.6667, 0.6667, 0.347], ["C", 0.8333, 0.0, 0.347], ["C", 0.6667, 0.1667, 0.347], ["C", 0.8333, 0.5, 0.347], ["C", 0.0, 0.8333, 0.347], ["C", 0.0, 0.3333, 0.347], ["H", 0.1667, 0.6667, 0.3247], ["H", 0.3333, 0.0, 0.3247], ["H", 0.1667, 0.1667, 0.3247], ["H", 0.3333, 0.5, 0.3247], ["H", 0.5, 0.8333, 0.3247], ["H", 0.5, 0.3333, 0.3247], ["H", 0.6667, 0.6667, 0.3247], ["H", 0.8333, 0.0, 0.3247], ["H", 0.6667, 0.1667, 0.3247], ["H", 0.8333, 0.5, 0.3247], ["H", 0.0, 0.8333, 0.3247], ["H", 0.0, 0.3333, 0.3247], ["Si", 0.0049, 0.4993, 0.999], ["Si", 0.1618, 0.8328, 0.9994], ["Si", 0.0006, 0.9982, 0.9997], ["Si", 0.166, 0.3324, 0.001], ["Si", 0.3319, 0.6658, 0.0006], ["Si", 0.3321, 0.1706, 0.9989], ["Si", 0.4986, 0.4983, 0.0004], ["Si", 0.6597, 0.8271, 0.0001], ["Si", 0.5034, 0.0036, 0.9979], ["Si", 0.669, 0.3306, 0.0003], ["Si", 0.8366, 0.669, 0.001], ["Si", 0.832, 0.1664, 0.0012], ["C", 0.1675, 0.6692, 0.0126], ["C", 0.3325, 0.0006, 0.0106], ["C", 0.1648, 0.1663, 0.0135], ["C", 0.3334, 0.5, 0.0141], ["C", 0.4978, 0.8338, 0.0125], ["C", 0.5034, 0.3342, 0.0126], ["C", 0.6663, 0.6646, 0.0127], ["C", 0.8295, 0.9964, 0.0116], ["C", 0.6666, 0.1662, 0.0144], ["C", 0.8356, 0.4999, 0.0116], ["C", 0.9999, 0.8327, 0.0148], ["C", 0.9993, 0.3312, 0.0134], ["Si", 0.167, 0.6675, 0.052], ["Si", 0.333, 1.0, 0.0512], ["Si", 0.1661, 0.1664, 0.0522], ["Si", 0.3333, 0.4999, 0.0527], ["Si", 0.4993, 0.8338, 0.052], ["Si", 0.5008, 0.3336, 0.0521], ["Si", 0.6664, 0.666, 0.0523], ["Si", 0.8323, 0.999, 0.0518], ["Si", 0.6663, 0.1664, 0.0527], ["Si", 0.834, 0.4998, 0.0518], ["Si", 0.0004, 0.8334, 0.0528], ["Si", 0.9999, 0.3328, 0.0524], ["C", 0.1667, 0.5, 0.0653], ["C", 0.3333, 0.8333, 0.0653], ["C", 0.1667, 1.0, 0.0653], ["C", 0.3333, 0.3333, 0.0653], ["C", 0.5, 0.6667, 0.0653], ["C", 0.5, 0.1667, 0.0653], ["C", 0.6667, 0.5, 0.0653], ["C", 0.8333, 0.8333, 0.0653], ["C", 0.6667, 1.0, 0.0653], ["C", 0.8333, 0.3333, 0.0653], ["C", 0.0, 0.6667, 0.0653], ["C", 0.0, 0.1667, 0.0653], ["Si", 0.1667, 0.5, 0.1046], ["Si", 0.3333, 0.8333, 0.1046], ["Si", 0.1667, 1.0, 0.1046], ["Si", 0.3333, 0.3333, 0.1046], ["Si", 0.5, 0.6667, 0.1046], ["Si", 0.5, 0.1667, 0.1046], ["Si", 0.6667, 0.5, 0.1046], ["Si", 0.8333, 0.8333, 0.1046], ["Si", 0.6667, 1.0, 0.1046], ["Si", 0.8333, 0.3333, 0.1046], ["Si", 0.0, 0.6667, 0.1046], ["Si", 0.0, 0.1667, 0.1046], ["C", 0.1667, 0.6667, 0.1177], ["C", 0.3333, 0.0, 0.1177], ["C", 0.1667, 0.1667, 0.1177], ["C", 0.3333, 0.5, 0.1177], ["C", 0.5, 0.8333, 0.1177], ["C", 0.5, 0.3333, 0.1177], ["C", 0.6667, 0.6667, 0.1177], ["C", 0.8333, 0.0, 0.1177], ["C", 0.6667, 0.1667, 0.1177], ["C", 0.8333, 0.5, 0.1177], ["C", 0.0, 0.8333, 0.1177], ["C", 0.0, 0.3333, 0.1177], ["Si", 0.1667, 0.6667, 0.1569], ["Si", 0.3333, 0.0, 0.1569], ["Si", 0.1667, 0.1667, 0.1569], ["Si", 0.3333, 0.5, 0.1569], ["Si", 0.5, 0.8333, 0.1569], ["Si", 0.5, 0.3333, 0.1569], ["Si", 0.6667, 0.6667, 0.1569], ["Si", 0.8333, 0.0, 0.1569], ["Si", 0.6667, 0.1667, 0.1569], ["Si", 0.8333, 0.5, 0.1569], ["Si", 0.0, 0.8333, 0.1569], ["Si", 0.0, 0.3333, 0.1569], ["C", 1.0, 0.5, 0.1699], ["C", 0.1667, 0.8333, 0.1699], ["C", 0.0, 0.0, 0.1699], ["C", 0.1667, 0.3333, 0.1699], ["C", 0.3333, 0.6667, 0.1699], ["C", 0.3333, 0.1667, 0.1699], ["C", 0.5, 0.5, 0.1699], ["C", 0.6667, 0.8333, 0.1699], ["C", 0.5, 1.0, 0.1699], ["C", 0.6667, 0.3333, 0.1699], ["C", 0.8333, 0.6667, 0.1699], ["C", 0.8333, 0.1667, 0.1699], ["Si", 1.0, 0.5, 0.2092], ["Si", 0.1667, 0.8333, 0.2092], ["Si", 0.0, 0.0, 0.2092], ["Si", 0.1667, 0.3333, 0.2092], ["Si", 0.3333, 0.6667, 0.2092], ["Si", 0.3333, 0.1667, 0.2092], ["Si", 0.5, 0.5, 0.2092], ["Si", 0.6667, 0.8333, 0.2092], ["Si", 0.5, 1.0, 0.2092], ["Si", 0.6667, 0.3333, 0.2092], ["Si", 0.8333, 0.6667, 0.2092], ["Si", 0.8333, 0.1667, 0.2092], ["C", 0.1667, 0.6667, 0.2223], ["C", 0.3333, 0.0, 0.2223], ["C", 0.1667, 0.1667, 0.2223], ["C", 0.3333, 0.5, 0.2223], ["C", 0.5, 0.8333, 0.2223], ["C", 0.5, 0.3333, 0.2223], ["C", 0.6667, 0.6667, 0.2223], ["C", 0.8333, 0.0, 0.2223], ["C", 0.6667, 0.1667, 0.2223], ["C", 0.8333, 0.5, 0.2223], ["C", 0.0, 0.8333, 0.2223], ["C", 0.0, 0.3333, 0.2223], ["H", 0.1667, 0.6667, 0.2445], ["H", 0.3333, 0.0, 0.2445], ["H", 0.1667, 0.1667, 0.2445], ["H", 0.3333, 0.5, 0.2445], ["H", 0.5, 0.8333, 0.2445], ["H", 0.5, 0.3333, 0.2445], ["H", 0.6667, 0.6667, 0.2445], ["H", 0.8333, 0.0, 0.2445], ["H", 0.6667, 0.1667, 0.2445], ["H", 0.8333, 0.5, 0.2445], ["H", 0.0, 0.8333, 0.2445], ["H", 0.0, 0.3333, 0.2445], ["N", 0.3551, 0.6998, 0.6036], ["P", 0.0904, 0.8906, 0.6878], ["O", 0.1451, 0.5088, 0.7566], ["O", 0.2112, 0.3566, 0.8813], ["O", 0.0496, 0.7629, 0.7043], ["O", 0.4919, 0.6709, 0.9203], ["O", 0.1533, 0.9002, 0.7743], ["O", 0.6849, 0.6984, 0.6424], ["N", 0.3963, 0.7067, 0.6899], ["O", 0.8076, 0.9283, 0.9229], ["O", 0.1367, 0.8941, 0.655], ["N", 0.3323, 0.646, 0.9632], ["O", 0.4725, 0.4908, 0.8882], ["P", 0.3274, 0.3351, 0.9533], ["O", 0.3257, 0.4483, 0.7334], ["P", 0.4801, 0.4855, 0.7247], ["O", 0.5034, 0.3567, 0.7258], ["O", 0.5195, 0.9859, 0.6025], ["P", 0.3804, 0.5685, 0.677], ["O", 0.4265, 0.57, 0.6457], ["N", 0.004, 0.9803, 0.9654], ["P", 0.1675, 0.4978, 0.952], ["O", 0.4158, 0.6577, 0.7655], ["O", 0.6411, 0.3031, 0.6023], ["P", 0.9169, 0.3301, 0.6233], ["P", 0.2693, 0.249, 0.7821], ["P", 0.6382, 0.3086, 0.6348], ["O", 0.9552, 0.2537, 0.9024], ["O", 0.7986, 0.3327, 0.6413], ["N", 0.477, 0.5007, 0.9625], ["O", 0.9737, 0.9361, 0.6834], ["P", 0.787, 0.1945, 0.8949], ["B", 0.5711, 0.635, 0.8976], ["O", 0.542, 0.8235, 0.6394], ["B", 0.4454, 0.848, 0.7], ["O", 0.8206, 0.9706, 0.7167], ["O", 0.7075, 0.6618, 0.9092], ["P", 0.115, 0.2854, 0.667], ["O", 0.4338, 0.1074, 0.7285], ["P", 0.1706, 0.1824, 0.6162], ["N", 0.3365, 0.2072, 0.965], ["P", 0.1033, 0.3968, 0.8947], ["O", 0.8188, 0.1751, 0.9666], ["P", 0.7412, 0.7943, 0.857], ["O", 0.5965, 0.7304, 0.8727], ["O", 0.0232, 0.3311, 0.6436], ["O", 0.1267, 0.8217, 0.9646], ["P", 0.2528, 0.8914, 0.7999], ["N", 0.2745, 0.3937, 0.7848], ["P", 0.8903, 0.0241, 0.6872], ["O", 0.6071, 0.2499, 0.8194], ["P", 0.2775, 0.5059, 0.7617], ["O", 0.658, 0.8071, 0.601], ["O", 0.8567, 0.6926, 0.9667], ["P", 0.7803, 0.624, 0.6361], ["O", 0.9711, 0.8143, 0.9227], ["O", 0.5421, 0.255, 0.7679], ["O", 0.2475, 0.7572, 0.8063], ["O", 0.5909, 0.61, 0.7424], ["B", 0.3407, 0.397, 0.8966], ["O", 0.6241, 0.6968, 0.7901], ["O", 0.1103, 0.1107, 0.7902], ["O", 0.152, 0.8308, 0.606], ["P", 0.4366, 0.8436, 0.6205], ["P", 0.5552, 0.6846, 0.6245], ["N", 0.8796, 0.8579, 0.8753], ["B", 0.3461, 0.0188, 0.7086], ["O", 0.3602, 0.9096, 0.6973], ["O", 0.6151, 0.7807, 0.9663], ["O", 0.848, 0.193, 0.6042], ["O", 0.9834, 0.4608, 0.6033], ["O", 0.0609, 0.4638, 0.87], ["P", 0.4986, 0.2019, 0.7978], ["N", 0.1866, 0.3545, 0.9641], ["O", 0.5804, 0.9253, 0.7114], ["P", 0.9184, 0.488, 0.8687], ["O", 0.3142, 0.3239, 0.9214], ["P", 0.0664, 0.9481, 0.7947], ["O", 0.3044, 0.1756, 0.6037], ["O", 0.7363, 0.6765, 0.8343], ["N", 0.5355, 0.0263, 0.9632], ["O", 0.7918, 0.3268, 0.8787], ["O", 0.5246, 0.1827, 0.6486], ["B", 0.6797, 0.9127, 0.7267], ["O", 0.0347, 0.0418, 0.6036], ["O", 0.3444, 0.882, 0.6397], ["N", 0.1759, 0.5007, 0.9193], ["B", 0.4444, 0.2244, 0.7435], ["O", 0.1707, 0.314, 0.6007], ["P", 0.6761, 0.1662, 0.9549], ["O", 0.884, 0.6612, 0.6584], ["O", 0.9006, 0.53, 0.8407], ["O", 0.3005, 0.1961, 0.7547], ["N", 0.0359, 0.4987, 0.9649], ["O", 0.5074, 0.546, 0.6033], ["P", 0.17, 0.7919, 0.6374], ["O", 0.1146, 0.6412, 0.6441], ["O", 0.7126, 0.2006, 0.923], ["N", 0.1734, 0.2024, 0.6476], ["P", 0.7525, 0.7781, 0.8085], ["O", 0.7412, 0.8889, 0.8306], ["N", 0.2262, 0.4338, 0.6797], ["P", 0.8373, 0.8269, 0.9079], ["O", 0.6529, 0.8532, 0.7524], ["O", 0.7914, 0.9964, 0.6637], ["B", 0.568, 0.7101, 0.7616], ["O", 0.493, 0.5284, 0.6931], ["O", 0.649, 0.4543, 0.642], ["P", 0.4839, 0.6546, 0.9515], ["O", 0.1601, 0.9415, 0.8203], ["N", 0.0086, 0.1917, 0.6906], ["O", 0.4072, 0.0246, 0.7957], ["N", 0.9025, 0.8501, 0.7939], ["O", 0.3687, 0.234, 0.8051], ["N", 0.8213, 0.6391, 0.6048], ["P", 0.9924, 0.8382, 0.955], ["O", 0.7157, 0.0594, 0.8799], ["O", 0.2284, 0.032, 0.6989], ["O", 0.6811, 0.31, 0.9657]]}, "definitions": "The barrier for holes is the channel's valence edge less the insulator's, and that for electrons is the insulator's conduction edge less the channel's. By our own rule, the glass's valence edge passes over one filled level for every 20 anions, which in oxides usually puts it 0.2 to 0.7 eV under the highest, and with nitrogen can put it further. Its conduction edge passes over up to as many empty levels that are spread over fewer than ten atoms.", "run_times": ["r²SCAN and HSE06 on the channel's crystal (8 atoms): 8 s on 16 vCPUs (Intel Xeon).", "melt, quench and vibrations of the glass with PET-MAD, 6 runs (108 atoms): 973 to 1,247 s each on 4 vCPUs (Intel Xeon).", "r²SCAN relaxation of the glass in the DFT code, 4 runs (108 atoms): 296 to 1,444 s each on 16 vCPUs (AMD EPYC, Intel Xeon).", "levels of the glass in the DFT code, once with HSE06 and twice with dielectric-dependent PBE0, 4 runs (108 atoms): 192 to 356 s each on 16 vCPUs (AMD EPYC, Intel Xeon).", "r²SCAN relaxation of the glass in the DFT code, with no result, 2 runs: 371 to 1,265 s each on 16 vCPUs (AMD EPYC).", "melt and quench of the insulator on the channel with PET-MAD, 10 runs (287 atoms): 872 to 4,203 s each on 16 vCPUs (AMD EPYC, Intel Xeon).", "r²SCAN relaxation of the stack in the DFT code, 10 runs (383 atoms): 335 to 662 s each on 16 vCPUs (Intel Xeon)."]}